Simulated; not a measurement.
{"formula": "Ca2Ga6Al", "space_group": "P-3m1", "property": "relaxed structure and formation energy", "method": {"name": "r²SCAN", "program": "dft", "known_error": "On alloys and other crystals with few anions or none in our tests, it missed measured formation enthalpies by 0.05 eV per atom and volumes by 1.5% on average. Its competing phases and elements may have used any of our builds. Put on one zero, their energies agreed within 0.13 meV per atom in nine of ten, but about one magnetic run in fifty ended in another state."}, "notes": ["A learned potential took the relaxation's first steps, and DFT finished it. No distortion of lower symmetry was looked for, except any that an order of spins or orbitals brings, so the crystal may be unstable against one.", "The hull is built from a list of measured and predicted phases of these elements, in the same method. Most of those were relaxed by a learned potential and then loosely by DFT, which in a few left the potential's cell as it was.", "The states at the Fermi level are averaged over about 0.1 eV.", "The formation energy is relative to fcc Ca, α-Ga and fcc Al.", "Our list of phases has no other structure of this formula, so none was compared."], "values": {"formation_energy_eV_per_atom": -0.402, "energy_above_hull_meV_per_atom": 45, "cohesive_energy_eV_per_atom": 3.16, "band_gap_eV": 0.0, "states_at_fermi_level_per_eV_per_atom": 0.32, "unenhanced_sommerfeld_coefficient_mJ_per_K2_per_mol_of_atoms": 0.76, "density_g_per_cm3": 4.97, "volume_Å3_per_atom": 19.52, "magnetic_order": "none", "dimensions_of_bonding": 3, "is_polar": false, "nearest_neighbours_Å": {"Ga–Ga": 2.63, "Ga–Al": 2.68, "Ca–Ga": 3.16}, "neighbours": {"Ca": "12 Ga (6 at 3.16, 3 at 3.21 and 3 at 3.46 Å), 3 Al at 3.49 Å and 3 Ca at 3.77 Å", "Ga": "6 Ga (2 at 2.63, 2 at 2.74 and 2 at 3.14 Å), 1 Al at 2.68 Å and 4 Ca (2 at 3.16, 1 at 3.21 and 1 at 3.46 Å)", "Al": "6 Ga at 2.68 Å and 6 Ca at 3.49 Å [icosahedron]"}, "lowest_mixture_of_other_formulas": [{"formula": "CaGa4", "space_group": "I4/mmm", "share_of_atoms": 0.556, "formation_energy_eV_per_atom": -0.422, "structure_is_from": "the Materials Project"}, {"formula": "CaGa2Al2", "space_group": "I4/mmm", "share_of_atoms": 0.278, "formation_energy_eV_per_atom": -0.405, "structure_is_from": "the Materials Project"}, {"formula": "CaGa2", "space_group": "P6_3/mmc", "share_of_atoms": 0.167, "formation_energy_eV_per_atom": -0.601, "structure_is_from": "the Materials Project"}], "energy_above_that_mixture_meV_per_atom": 45}, "structure": {"cell": {"a": 5.881, "c": 5.866}, "sites": [["Ca", "2d", "1/3", "2/3", 0.1391], ["Ga", "6i", 0.1778, 0.8222, 0.6626], ["Al", "1a", 0, 0, 0]], "relaxed_in": "r²SCAN", "before_relaxation": {"source": "a calculated one from the Alexandria database", "space_group": "P-3m1", "cell": {"a": 5.958, "c": 5.906}, "sites": [["Ca", "2d", "1/3", "2/3", 0.1389], ["Ga", "6i", 0.1785, 0.8215, 0.6636], ["Al", "1a", 0, 0, 0]]}}, "notes_on_the_results": {"notes": ["The relaxed crystal is itself among the listed phases, one from Alexandria.", "No moments survive from a start with parallel spins."]}, "run_times": {"relaxation_and_ground_state": ["The learned potential PET-MAD, first guess at the structure, which DFT may not use (9 atoms): 12 s on 4 vCPUs (Intel Xeon).", "r²SCAN single point, 4 runs (9 atoms): from 7 s (180 k-points, light settings) to 17 s (675 k-points) on 4 vCPUs (AMD EPYC), summing to 46 s.", "r²SCAN relaxation, 2 runs (9 atoms): 9 s (336 k-points, 5 steps) and 10 s (675 k-points, 4 steps) on 16 vCPUs (AMD EPYC).", "r²SCAN single point with band energies (9 atoms, 336 k-points, bands at 177 k-points): 11 s on 16 vCPUs (AMD EPYC).", "Together these used 12 vCPU-minutes."]}}